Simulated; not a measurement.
{"formula": "HfTi2NbN4", "space_group": "P2/m", "property": "optical response and colour of a metal", "method": {"name": "r²SCAN", "program": "dft", "known_error": "In our tests on 21 metals, its reflectance near 633 nm missed the measured one by 4 percentage points in the median, but by 19 to 28 in copper, TiN and AuAl₂, and in an earlier test by 38 in VN."}, "notes": ["The spectrum is that of independent particles, without local fields or spin–orbit coupling. The free electrons' damping isn't calculated, but taken as 0.1 eV. The transitions between bands are smeared by 0.1 eV, and their lifetimes, which would smooth peaks and dips, are left out.", "A reflectance is a flat surface's at normal incidence, and the colour is that of its mirror reflection in daylight. They and ε are means over polarisations. The film is free-standing and has that mean ε, and the sunlight is AM1.5G. The sphere is far smaller than the wavelength, and a value for a range is a mean over photon energy.", "The lowest plasmon is taken as the first energy at which ε₁ rises through zero with an ε₂ under 2, or under 5 if that zero is sharp. The strongest peak of energy loss can lie far higher. Over 8 eV ε₁ often grazes zero, so the plasmon can be many eV wide, and another zero could have counted. Its energy hasn't been tested against measurement."], "structure": {"cell": {"a": 5.333, "b": 3.078, "c": 5.349, "beta": 109.47}, "sites": [["Hf", "1a", 0, 0, 0], ["Ti", "1f", 0, 0.5, 0.5], ["Ti", "1g", 0.5, 0, 0.5], ["Nb", "1e", 0.5, 0.5, 0], ["N", "2m", 0.2436, 0, 0.7355], ["N", "2n", 0.252, 0.5, 0.2624]], "relaxed_in": "r²SCAN", "starting_structure": "a calculated one from the Alexandria database"}, "values": {"unscreened_plasma_energy_of_free_electrons_eV": 7.14, "least_unscreened_plasma_energy_over_polarisations_eV": 6.33, "polarisation_of_plasmon_and_onset": "in the direction in which the crystal conducts best", "lowest_plasmon_eV": 15.57, "interband_onset_eV": null, "reflectance_percent": {"450 nm": 53, "550 nm": 81, "633 nm": 88, "650 nm": 88}, "permittivity_at_633_nm": {"ε1": -14, "ε2": 3.9}, "interband_ε2": {"0.5 eV": 108, "0.75 eV": 40, "1 eV": 16, "1.25 eV": 9.7, "1.5 eV": 6.9, "2 eV": 3.1, "3 eV": 2.5, "5 eV": 5.3}, "plasmonic_quality_−ε1/ε2_at_633_nm": 3.6, "colour_CIELAB": {"L*": 92, "a*": -4, "b*": 23, "C*": 23}, "sunlight_absorbed_by_an_opaque_piece_percent": 19, "daylight_through_a_10_nm_film_percent": 58, "width_of_hyperbolic_range_eV": 0.0, "absorption_of_a_small_sphere_in_water_um2_per_um3": {"400 to 700 nm": 48, "700 to 1350 nm": 1.5}, "mean_interband_ε2_from_800_to_2500_nm": 29}, "ground_state": {"method": "r²SCAN", "program": "dft", "energy_above_hull_meV_per_atom": 73, "magnetic_order": "none"}, "notes_on_the_results": {"notes": ["The free electrons' plasma energy is 7.14 eV (7.7 along b, 7.3 at 3° from c and 6.3 nearly perpendicular to the bc plane). The plasmon is given for light polarised in the direction in which the crystal conducts best. That polarisation's ε₁ first rises through zero at 3.10 eV, but with an ε₂ of 2.5 that is too damped to count as a plasmon. With such a loss a zero counts only if its width is under a fifth of its energy, and this one's width is 0.75 eV. The lowest zero that is sharp, or has little loss, is the plasmon at 15.57 eV.", "For light polarised in the direction in which the crystal conducts best, the ε₂ of the transitions between bands is already over 1 at 0.3 eV, the lowest energy that is looked at, so no onset is given. A clear window, in which it stays under 1 just above the plasmon, is looked for only where the plasmon lies under 5 eV.", "At 633 nm, depending on the polarisation, the reflectance runs from 85 to 89%, a contrast of 4 points.", "Between 0.5 and 5 eV, a small sphere of it in water absorbs with its most prominent peak at 2.69 eV, where its cross-section for each volume is 110 μm² per μm³ and ε is −3.6 + 2.3i for the polarisation that absorbs most. The sphere's plasmon needs ε₁ near −3.5 and a small ε₂.", "From 3.06 eV to 3.17 eV, ε₁ is negative for one polarisation and positive for another. But to count as hyperbolic it has to be larger in size than ε₂ in both, and no such range is 0.05 eV wide. Within that stretch it comes nearest at 3.12 eV, where ε is −0.35 + 2.3i nearly perpendicular to the ab plane and 0.43 + 3.3i at 6° from a."]}, "run_times": {"this_property": ["r²SCAN single point with independent-particle optics (8 atoms, 686 k-points, 92 bands, k·p interpolation between the k-points): 89 s on 4 vCPUs (AMD EPYC)."]}}